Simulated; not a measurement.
{"formula": "C16H17NO6", "space_group": "P-1", "property": "band gap", "method": {"name": "HSE06, without phonons or spin–orbit coupling, but for the values that name the coupling", "program": "dft", "known_error": ""}, "notes": ["Coordinates of k are in the reciprocal axes of the conventional cell."], "structure": {"cell": {"a": 7.154, "b": 10.274, "c": 11.607, "alpha": 115.68, "beta": 102.22, "gamma": 96.58}, "sites": [["C", "2i", 0.0406, 0.2147, 0.2731], ["C", "2i", 0.104, 0.0725, 0.2046], ["C", "2i", 0.1291, 0.3535, 0.8666], ["C", "2i", 0.1691, 0.3873, 0.9998], ["C", "2i", 0.2019, 0.4619, 0.8362], ["C", "2i", 0.2337, 0.3245, 0.369], ["C", "2i", 0.2513, 0.482, 0.3932], ["C", "2i", 0.2657, 1.0049, 0.6111], ["C", "2i", 0.2837, 0.5263, 0.0992], ["C", "2i", 0.317, 0.601, 0.9332], ["C", "2i", 0.3356, 0.5626, 0.2424], ["C", "2i", 0.3286, 0.1097, 0.2446], ["C", "2i", 0.3596, 0.6322, 0.0657], ["C", "2i", 0.3774, 0.9084, 0.6039], ["C", "2i", 0.4039, 0.0486, 0.1238], ["C", "2i", 0.4033, 0.0528, 0.3455], ["H", "2i", -0.0231, 0.2454, 0.1965], ["H", "2i", 0.0715, 0.7994, 0.6799], ["H", "2i", 0.0428, 0.2456, 0.7881], ["H", "2i", 0.1132, 0.3042, 0.0253], ["H", "2i", 0.1069, 0.9677, 0.5714], ["H", "2i", 0.1459, 0.5307, 0.4441], ["H", "2i", 0.2602, 0.3266, 0.4665], ["H", "2i", 0.3082, 0.7909, 0.5583], ["H", "2i", 0.3283, 0.1229, 0.6531], ["H", "2i", 0.3449, 0.0903, 0.0552], ["H", "2i", 0.3729, 0.6804, 0.9035], ["H", "2i", 0.3434, 0.1038, 0.4299], ["H", "2i", 0.3444, 0.9327, 0.2984], ["H", "2i", 0.3558, 0.9276, 0.0713], ["H", "2i", 0.3987, 0.5504, 0.4524], ["H", "2i", 0.4525, 0.7381, 0.144], ["H", "2i", 0.4357, 0.9206, 0.8455], ["O", "2i", -0.0008, 0.9497, 0.1308], ["O", "2i", 0.0588, 0.3055, 0.6105], ["O", "2i", 0.2082, 0.531, 0.6726], ["O", "2i", 0.2048, 0.4795, 0.2649], ["O", "2i", 0.3823, 0.2685, 0.308], ["O", "2i", 0.4795, 0.6558, 0.3269], ["N", "2i", 0.1539, 0.4301, 0.6965]], "relaxed_in": "r²SCAN+rVV10", "starting_structure": "a measured one from the Crystallography Open Database"}, "values": {"band_gap_eV": 2.97, "gap_type": "indirect", "valence_top_at": "zone-boundary point k = (0.5, 0.5, −0.5)", "conduction_bottom_at": "zone-boundary point k = (0, 0, 0.5)", "least_direct_gap_eV": 3.01, "least_direct_gap_at": "zone-boundary point k = (0.5, 0.5, −0.5)", "band_gap_with_spin_orbit_eV": 2.97}, "ground_state": {"method": "r²SCAN+rVV10", "program": "dft", "energy_above_hull_meV_per_atom": 303, "band_gap_eV": 1.89, "magnetic_order": "none"}, "notes_on_the_results": {"notes": ["Spin–orbit coupling doesn't change the gap in r²SCAN on this structure, and so is taken not to change HSE06's.", "The remaining notes are on the crystal's structure and ground state.", "Its volume ends 9% smaller than in the measured structure from which it began. The calculation leaves out thermal and zero-point expansion."]}, "run_times": {"this_property": ["HSE06 single point with band energies (80 atoms, 12 k-points, bands at 4 k-points): 30 s on 32 vCPUs (Intel Xeon).", "r²SCAN single point, 2 runs (80 atoms): 18 s (18 k-points) and 50 s (60 k-points) on 16 vCPUs (Intel Xeon).", "r²SCAN single point with band energies, 2 runs (80 atoms, 18 k-points): 35 s (bands at 78 k-points) and 46 s (bands at 45 k-points) on 16 vCPUs (Intel Xeon).", "r²SCAN+SOC single point with band energies (80 atoms, 18 k-points, with a search for the band edges over many further k-points): 47 s on 16 vCPUs (Intel Xeon).", "Together these used 68 vCPU-minutes.", "Of these, the runs added for a study of the band edges with spin–orbit coupling (methods run: r²SCAN, r²SCAN+SOC) used 52 vCPU-minutes.", "A calculation may also rest on runs that weren't added for it."]}}